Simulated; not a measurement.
{"series": "Responses to fields and strains: Fluorite oxides with 2 Ca on cation sites and 2 anion vacancies, in a cell of 32 formula units, as a (001) film at -2% strain", "what_changes": "the host", "about": "These values are gathered from the members' own records, and the series may have further members that aren't given here. A pair of members is compared in the methods that have both. The methods disagree on it if two put it in opposite orders, each by more than any stated margin, and it's otherwise too close to tell if one is within that margin. Signs are counted likewise. A percentage is null where the mean size is within the margin. Agreement between methods doesn't show that they're right.", "quantities": [{"quantity": "the polar phase's static permittivity normal to the film", "methods_and_checks": ["DFT, for one domain at 0 K, from structures that the learned potential PET-MAD proposed. Each functional has its own relaxations. Against measurements, the static permittivity of stress-free cells in r²SCAN+rVV10 had errors of −31 to +145% (8 values) in HfO2 and its alloys and −11 to +27% (6 values) in ZrO2 and its alloys."], "members": [{"member": "Hf0.5Zr0.5O2", "r²SCAN+rVV10": 25.5, "r²SCAN": 25.5, "PBEsol": 26.3, "LDA": 28.6}, {"member": "HfO2", "r²SCAN+rVV10": 21.5, "r²SCAN": 21.8, "PBEsol": 22.4, "LDA": 21.7}, {"member": "ZrO2", "note": "No value in r²SCAN+rVV10. It relaxed to a structure nearer to the cubic phase."}], "agreement": {"margin": 0.3, "all methods": {"on_each_member's_sign": {"agree": 2, "disagree": 0}, "on_each_pair's_order": {"agree": 1, "disagree": 0}}, "r²SCAN against r²SCAN+rVV10": {"on_each_member's_sign": {"agree": 2, "disagree": 0}, "on_each_pair's_order": {"agree": 1, "disagree": 0}, "mean_difference": 0.15, "mean_absolute_difference_as_percent_of_the_mean_size": 0.6, "mean_absolute_difference_in_changes_between_members_as_percent_of_their_mean_size": 7.5}, "PBEsol against r²SCAN+rVV10": {"on_each_member's_sign": {"agree": 2, "disagree": 0}, "on_each_pair's_order": {"agree": 1, "disagree": 0}, "mean_difference": 0.85, "mean_absolute_difference_as_percent_of_the_mean_size": 3.6, "mean_absolute_difference_in_changes_between_members_as_percent_of_their_mean_size": 2.5}, "LDA against r²SCAN+rVV10": {"on_each_member's_sign": {"agree": 2, "disagree": 0}, "on_each_pair's_order": {"agree": 1, "disagree": 0}, "mean_difference": 1.65, "mean_absolute_difference_as_percent_of_the_mean_size": 7.0, "mean_absolute_difference_in_changes_between_members_as_percent_of_their_mean_size": 72.5}}}, {"quantity": "the polar phase's e33, in C/m²", "methods_and_checks": ["DFT, for one domain at 0 K, from structures that the learned potential PET-MAD proposed. Each functional has its own relaxations. Signs are for an axis along the polarisation, as counted from the fluorite structure. This quantity wasn't checked against measurements in HfO2 or ZrO2."], "members": [{"member": "Hf0.5Zr0.5O2", "r²SCAN": -0.45, "PBEsol": -0.57, "LDA": -0.72}, {"member": "HfO2", "r²SCAN": -0.52, "PBEsol": -0.61, "LDA": -0.79}, {"member": "ZrO2", "note": "No value in r²SCAN+rVV10. It relaxed to a structure nearer to the cubic phase."}]}, {"quantity": "the polar phase's d33 with its plane clamped, in pm/V", "methods_and_checks": ["DFT, for one domain at 0 K, from structures that the learned potential PET-MAD proposed. Each functional has its own relaxations. Signs are for an axis along the polarisation, as counted from the fluorite structure. This quantity wasn't checked against measurements in HfO2 or ZrO2."], "members": [{"member": "Hf0.5Zr0.5O2", "r²SCAN": -1.12, "PBEsol": -1.46}, {"member": "HfO2", "r²SCAN": -1.24, "PBEsol": -1.52, "LDA": -1.88}, {"member": "ZrO2", "note": "No value in r²SCAN+rVV10. It relaxed to a structure nearer to the cubic phase."}]}, {"quantity": "the tetragonal phase's static permittivity normal to the film, with its fourfold axis along the film's normal", "methods_and_checks": ["DFT, for one domain at 0 K, from structures that the learned potential PET-MAD proposed. Each functional has its own relaxations. Against measurements, the static permittivity of stress-free cells in r²SCAN+rVV10 had errors of −31 to +145% (8 values) in HfO2 and its alloys and −11 to +27% (6 values) in ZrO2 and its alloys."], "members": [{"member": "Hf0.5Zr0.5O2", "note": "In every method the tetragonal cell has distorted with the cell's own period, and only 40 to 44% of the Hf and Zr that could have eight bonds keep them. That can halve its permittivity.", "r²SCAN+rVV10": 24.6, "r²SCAN": 24.9, "PBEsol": 25.7, "LDA": 24.4}, {"member": "ZrO2", "r²SCAN+rVV10": 22.0, "r²SCAN": 22.3, "PBEsol": 23.7}], "agreement": {"margin": 0.2, "all methods": {"on_each_member's_sign": {"agree": 2, "disagree": 0}, "on_each_pair's_order": {"agree": 1, "disagree": 0}}, "r²SCAN against r²SCAN+rVV10": {"on_each_member's_sign": {"agree": 2, "disagree": 0}, "on_each_pair's_order": {"agree": 1, "disagree": 0}, "mean_difference": 0.3, "mean_absolute_difference_as_percent_of_the_mean_size": 1.3, "mean_absolute_difference_in_changes_between_members_as_percent_of_their_mean_size": 0.0}, "PBEsol against r²SCAN+rVV10": {"on_each_member's_sign": {"agree": 2, "disagree": 0}, "on_each_pair's_order": {"agree": 1, "disagree": 0}, "mean_difference": 1.4, "mean_absolute_difference_as_percent_of_the_mean_size": 6.0, "mean_absolute_difference_in_changes_between_members_as_percent_of_their_mean_size": 23.1}}}, {"quantity": "the monoclinic phase's static permittivity normal to the film, with its long axis (when stress-free) along the film's normal and its twofold axis in the film's plane", "methods_and_checks": ["DFT, for one domain at 0 K, from structures that the learned potential PET-MAD proposed. Each functional has its own relaxations. Against measurements, the static permittivity of stress-free cells in r²SCAN+rVV10 had errors of −31 to +145% (8 values) in HfO2 and its alloys and −11 to +27% (6 values) in ZrO2 and its alloys."], "members": [{"member": "Hf0.5Zr0.5O2", "r²SCAN+rVV10": 15.2, "r²SCAN": 15.4, "PBEsol": 15.7, "LDA": 14.9}, {"member": "HfO2", "r²SCAN+rVV10": 14.4, "r²SCAN": 14.7, "PBEsol": 15.0, "LDA": 14.3}, {"member": "ZrO2", "note": "In r²SCAN+rVV10 the monoclinic cell lies 30% of the way from the pure phase to the tetragonal phase, so its permittivity can be far from an undistorted one's.", "r²SCAN+rVV10": 16.5, "r²SCAN": 16.5, "PBEsol": 16.9}], "agreement": {"margin": 0.2, "all methods": {"on_each_member's_sign": {"agree": 3, "disagree": 0}, "on_each_pair's_order": {"agree": 3, "disagree": 0}}, "r²SCAN against r²SCAN+rVV10": {"on_each_member's_sign": {"agree": 3, "disagree": 0}, "on_each_pair's_order": {"agree": 3, "disagree": 0}, "mean_difference": 0.167, "mean_absolute_difference_as_percent_of_the_mean_size": 1.1, "mean_absolute_difference_in_changes_between_members_as_percent_of_their_mean_size": 14.3}, "PBEsol against r²SCAN+rVV10": {"on_each_member's_sign": {"agree": 3, "disagree": 0}, "on_each_pair's_order": {"agree": 3, "disagree": 0}, "mean_difference": 0.5, "mean_absolute_difference_as_percent_of_the_mean_size": 3.3, "mean_absolute_difference_in_changes_between_members_as_percent_of_their_mean_size": 9.5}, "LDA against r²SCAN+rVV10": {"on_each_member's_sign": {"agree": 2, "disagree": 0}, "on_each_pair's_order": {"agree": 1, "disagree": 0}, "mean_difference": -0.2, "mean_absolute_difference_as_percent_of_the_mean_size": 1.4, "mean_absolute_difference_in_changes_between_members_as_percent_of_their_mean_size": 25.0}}}]}